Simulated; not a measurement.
{"formula": "CaYbBr4", "space_group": "C2/m", "property": "effective masses", "method": {"name": "r²SCAN+rVV10 without spin–orbit coupling or phonons, as the bare bands' conductivity masses, averaged over each edge's carriers at 300 K", "program": "The DFT code and BoltzTraP2 26.3.1"}, "notes": ["The layers lie in the bc plane.", "A carrier's mass is the harmonic mean over directions.", "The distance to the next band is the least at one k-point, among the states within 0.1 eV of the edge.", "A density-of-states mass gives the effective density of states at 300 K, and can lie under the conductivity mass where a band isn't parabolic.", "Spin–orbit coupling on its heavy atoms can change the masses markedly.", "Values are capped at 50 mₑ. A heavier mass is only rough, and the interpolation's noise can make it far too light.", "Coordinates of k are in the reciprocal axes of the conventional cell.", "The remaining notes are on the crystal's structure and ground state.", "r²SCAN binds trivalent Yb too weakly, by about 0.6 eV for each Yb atom beyond its usual error, and divalent YbCl₂ by 0.4, in our tests against measurement.", "r²SCAN puts ytterbium's filled 4f states too high, so the real gap may be much wider than r²SCAN's.", "With spin–orbit coupling a gap in r²SCAN+rVV10 is usually too narrow, so it needn't be nearer the real one than the gap without."], "caution": "Some of these results are doubtful; see the notes after them.", "values": {"electron_mass_mₑ": 0.75, "electron_masses_by_direction_mₑ": {"along b": 0.58, "along c": 0.58, "normal to the bc plane": 1.9}, "electron_mass_within_layers_mₑ": 0.58, "electron_density_of_states_mass_mₑ": 2.0, "effective_density_of_conduction_states_at_300_K_per_cm3": 7.1e+19, "conduction_bottom_at": "zone-boundary point k = (1, 0, 0)", "distance_to_the_next_conduction_band_eV": 0.06, "hole_mass_mₑ": "over 50", "hole_masses_by_direction_mₑ": {"along b": 22, "at 20° from [10−1]": "over 50", "at 21° from [101]": "over 50"}, "hole_mass_within_layers_mₑ": 42, "hole_density_of_states_mass_mₑ": 39, "effective_density_of_valence_states_at_300_K_per_cm3": 6.1e+21, "valence_top_at": "Γ", "distance_to_the_next_valence_band_eV": 0.0}, "structure": {"cell": {"a": 14.487, "b": 4.191, "c": 7.26, "beta": 120.07}, "sites": [["Ca", "2a", 0, 0, 0], ["Yb", "2d", 0, 0.5, 0.5], ["Br", "4i", 0.1259, 0, 0.4603], ["Br", "4i", 0.3744, 0, 0.0421]], "relaxed_in": "r²SCAN+rVV10", "starting_structure": "a calculated one from the Open Quantum Materials Database"}, "ground_state": {"method": "r²SCAN+rVV10", "program": "dft", "energy_above_hull_meV_per_atom": 1, "magnetic_order": "none"}, "notes_on_the_results": {"notes": ["The valence band comes within 0.02 eV of its top at the zone-boundary point k = (1, 0, 0) too.", "Holes, whose edge lies at Γ: 21.5 mₑ along b, 670 at 20° from [10−1] and 1400 at 21° from [101], with a harmonic mean of 62. Within the layers the mass runs from 21.5 mₑ along b to 720 along c, with a harmonic mean of 41.8, or 30.1 with the heavier counted as 50. Their band comes within 0.02 eV of that edge at the zone-boundary point k = (1, 0, 0), where the gap counts as direct. Their density-of-states mass, with all bands and valleys, is 39.1 mₑ. At the edge's own wavevector, the next band lies 0.03 eV lower. Among the states within 0.1 eV of the edge, that vertical distance falls to zero.", "The gap of these bands, 1.00 eV, is well under HSE06's, 3.29, so their edges may be other states than the real ones, or have other shapes.", "r²SCAN+rVV10 puts ytterbium's filled 4f states too high, so the holes here may be theirs where a real crystal's aren't."], "on_the_method": {"known_error": "We have no test on bands as narrow as its holes', whose masses depend strongly on the functional, and whose real carriers often hop as small polarons."}}, "run_times": {"this_property": ["r²SCAN+rVV10 single point with band energies (6 atoms, 48 k-points, bands at 85 k-points): 16 s on 4 vCPUs (Intel Xeon).", "r²SCAN+rVV10 single point with band energies, 4 runs (6 atoms, 48 k-points): from 8 s (bands at 297 k-points) to 10 s (bands at 320 k-points) on 16 vCPUs (Intel Xeon), summing to 38 s.", "BoltzTraP2, band interpolation and Boltzmann transport (6 atoms, 9 bands, 606 irreducible k-points): 9 s on 4 vCPUs (Intel Xeon).", "Together these used 12 vCPU-minutes."]}}